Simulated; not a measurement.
{"step": "EtCpH* → (EtCp)* + H*", "abbreviations": {"EtCpH": "1-ethylcyclopentadiene, C7H10", "EtCp": "ethylcyclopentadienyl, C7H9"}, "face": "Rh(100)", "about": "Part of a network of reactions for the thermal atomic layer deposition of Rh on itself. The slab was cut from the crystal at rev-vdW-DF2's lattice (a = 3.811 Å), and is 7.6 Å thick, with its lowest 60% of atoms held. In rev-vdW-DF2 its surface energy is 14% above that of the lowest face that was tried, (111). In rev-vdW-DF2's tests of this slab with Cl, CO and an adatom, a finer k-mesh than the energies' moved an energy of adsorption by up to 0.01 eV (0.6%), a wider cell (where the site was the same) by 0.007 eV (0.4%), and more held layers by 0.02 eV (1.1%), where the percentages are of those energies' mean size.", "method": "Plane-wave PAW DFT in our DFT code. rev-vdW-DF2 made the structures and vibrations, from starts that learned potentials proposed, and r²SCAN+rVV10, optB88-vdW and RPBE are single points on those structures. optB88-vdW is close kin to rev-vdW-DF2, so their agreement shows little, and RPBE has no dispersion, so it binds large fragments too weakly. A star marks what is adsorbed. Each fragment is alone in its cell on a clean face, where a film that grows is crowded and rough. Energies are electronic, with no zero-point energy unless they say so. The slab is Rh80, with its lowest 48 atoms held, in a cell of 1.16 nm² by 25 Å, with a dipole correction. Its k-mesh is 2×2 shifted for structures and 3×3 for energies, which are extrapolated from a Gaussian smearing of 0.2 eV. Each energy had a search for lower electronic states. rev-vdW-DF2's also tested for a magnet, and the other methods have spin only where it found one. Wavenumbers are with the slab held still, so by the reduced mass the stretch of a bond to one of its atoms is too low, by up to about half where that atom is much the lighter. Reactants and products are each at their lowest found, and apart, from runs that aren't among those timed here. Free molecules and solids were relaxed in rev-vdW-DF2 too, in cells and meshes of their own, and each method has one cutoff for them and the slab. Atoms count as bonded within 1.22 times the sum of their covalent radii plus 0.1 Å, and hollows of different stacking aren't told apart.", "search": "The learned potential PET-MAD began 18 scans and 40 guesses with the bonds half made, and refined the lowest, which it also tried at 24 other places. Another learned potential climbed from 32 copies of the lowest tops. DFT tried 3 of the lowest paths, and a lower one may exist. Moves between sites and conformers are taken to be faster than the step. One calculator jumped between all these structures, which is the likely cause of any warning on its trajectory's energy.", "known_errors": ["Against 15 barriers of small molecules on Ru, Rh, Ir and NiAl, derived from measurements (three are those of functionals that match molecular beams, one of them RPBE), the mean absolute error was 0.41 eV (46% of the mean size) in rev-vdW-DF2, 0.50 (55%) in r²SCAN+rVV10, 0.35 (39%) in optB88-vdW and 0.16 (18%) in RPBE. On average rev-vdW-DF2 put the 7 from the gas 0.56 eV (77%) too low, the 5 splittings on the surface 0.29 eV (31%) too low and the 3 recombinations 0.28 eV (22%) too high. In rev-vdW-DF2, 29 differences between them of over 0.2 eV (0.87 on average) were 58% off, and 86% had the right sign. So rev-vdW-DF2 missed our pass mark (0.2 eV and 25%, with differences under 50% off and 85% right in sign). RPBE met it. Trends between faces are barely tested. No measured case had a halogen, a precursor or a large ligand, or was on Mo or a silicide.", "A random 162 steps were searched again on PET-MAD alone, about three times as hard and from another seed. In rev-vdW-DF2 its top was over 0.1 eV lower (about 14% of a typical barrier) in 24, and that much higher in 11. Only 10 of the lower ones were converged saddles that lead to the products, and those were at most 0.5 eV lower.", "As a test of the program alone, VASP made r²SCAN+rVV10 single points on the same structures for 1099 steps of smaller fragments without spin. Its barriers differed from our DFT code's by a mean 0.004 eV (0.6% of their mean size), and by at most 0.03."], "outcome": "The top is a saddle that was converged on DFT's forces, with a negative curvature along its mode. DFT relaxations from its two sides gave the structures before and after it. Those could stop at 0.05 eV/Å, so either may be a shelf and no true minimum.", "top_above_the_reactants_eV": {"rev-vdW-DF2": 0.13, "r²SCAN+rVV10": 0.08, "optB88-vdW": 0.21, "RPBE": 0.2, "range": "0.13 eV, 84% of their mean size (0.13 eV without RPBE)"}, "top_above_the_free_molecule_eV": {"rev-vdW-DF2": -2.54, "r²SCAN+rVV10": -3.02, "optB88-vdW": -2.38, "RPBE": -0.58, "range": "2.44 eV, 115% of their mean size (0.64 eV without RPBE)", "signs": "agree"}, "reaction_energy_eV": {"rev-vdW-DF2": -0.78, "r²SCAN+rVV10": -0.87, "optB88-vdW": -0.73, "RPBE": -0.82, "range": "0.14 eV, 18% of their mean size (0.14 eV without RPBE)", "signs": "agree"}, "rates": {"about": "By transition-state theory, at kT/h over the highest in free energy of the top and the two sides, with no tunnelling, diffusion or count of equivalent paths. Where two fragments meet, a constant is per site, and is to be multiplied by both coverages. The adsorbate's atoms vibrate harmonically on a rigid slab, with imaginary modes and those under 50 cm⁻¹ raised to that, which understates the entropy of what is loosely bound.", "°C": [200, 300, 400], "forward": {"rev-vdW-DF2_zero_point_change_to_the_top_eV": -0.11, "rev-vdW-DF2_prefactor_over_the_top_at_300_°C_per_s": "9.6e+12", "log10_rate_constant_per_s": {"rev-vdW-DF2": [12.8, 12.9, 12.9], "r²SCAN+rVV10": [13.0, 13.1, 13.1], "optB88-vdW": [11.9, 12.1, 12.3], "RPBE": [12.0, 12.2, 12.4], "range": [1.1, 1.0, 0.8], "range_without_RPBE": [1.1, 1.0, 0.8]}}, "backward": {"rev-vdW-DF2_zero_point_change_to_the_top_eV": -0.01, "rev-vdW-DF2_prefactor_over_the_top_at_300_°C_per_s": "2.1e+12", "log10_rate_constant_per_s": {"rev-vdW-DF2": [2.7, 4.4, 5.6], "r²SCAN+rVV10": [2.0, 3.8, 5.1], "optB88-vdW": [2.4, 4.1, 5.4], "RPBE": [1.5, 3.4, 4.8], "range": [1.2, 1.0, 0.8], "range_without_RPBE": [0.7, 0.6, 0.5]}}, "from_the_gas": {"about": "Of an ideal gas that is trapped at every collision, and then either leaves or takes this step, on 15 sites a nm².", "collisions_per_site_and_s_at_10_Pa": [8300.0, 7600.0, 7000.0], "log10_chance_per_collision": {"rev-vdW-DF2": [0.0, 0.0, 0.0], "r²SCAN+rVV10": [0.0, 0.0, 0.0], "optB88-vdW": [0.0, 0.0, 0.0], "RPBE": [0.0, -0.1, -0.5], "range": [0.0, 0.1, 0.5], "range_without_RPBE": [0.0, 0.0, 0.0]}}}, "in_rev-vdW-DF2": {"apart": {"EtCpH*": "C to 1 Rh (×4)", "(EtCp)*": "C to 1 Rh (×5)", "H*": "H to 2 Rh"}, "along_the_path": {"before": {"eV_against_the_top_on_the_structures_mesh": -0.17, "parting_C15–H17_Å": 1.15, "bonded": "C to 1 Rh (×4); H to 1 Rh"}, "top": {"eV_against_the_top_on_the_structures_mesh": 0.0, "parting_C15–H17_Å": 1.33, "bonded": "C to 1 Rh (×4); C to 2 Rh; H to 1 Rh"}, "after": {"eV_against_the_top_on_the_structures_mesh": -0.82, "parting_C15–H17_Å": 3.12, "bonded": "C to 1 Rh (×5); H to 2 Rh"}}, "at_the_top": {"bonds_to_the_slab_Å": {"C8–Rh(s)": [2.13], "C9–Rh(s)": [2.14], "C11–Rh(s)": [2.19], "C13–Rh(s)": [2.35, 2.41], "C15–Rh(s)": [2.24], "H17–Rh(s)": [1.72]}, "own_bonds_Å": {"C1–C5": 1.52, "C5–C8": 1.52, "C8–C9": 1.49, "C9–C11": 1.47, "C11–C13": 1.45, "C8–C15": 1.52, "C13–C15": 1.49, "C15–H17": 1.33}, "bader_charge_e": -0.16, "bader_charges_e": {"C1": 0.01, "C5": 0.06, "C8": -0.07, "C9": -0.1, "C11": -0.1, "C13": -0.12, "C15": -0.09}, "work_function_eV": {"clean": 5.37, "with_it": 4.35}, "d_band_centre_of_the_bonded_atoms_when_clean_eV": -1.69, "largest_move_of_a_slab_atom_Å": 0.14, "wavenumbers_cm-1": "444i 57 82 103 117 155 214 259 286 344 397 424 556 621 668 726 738 750 770 782 840 879 935 945 955 1023 1027 1038 1084 1141 1154 1194 1239 1262 1284 1307 1313 1340 1399 1412 1431 1648 2772 2859 2919 2936 2965 3004 3009 3067 3097", "structure_Å": "C1 0.00 0.00 3.14; H2 -1.00 0.36 3.42; H3 0.71 0.38 3.88; H4 0.27 0.47 2.17; C5 0.07 -1.52 3.04; H6 1.10 -1.83 2.77; H7 -0.12 -1.95 4.05; C8 -0.91 -2.18 2.08; C9 -0.87 -3.67 2.01; H10 -0.08 -4.19 2.56; C11 -2.25 -4.18 2.05; H12 -2.49 -5.14 2.52; C13 -3.16 -3.06 2.05; H14 -4.17 -3.14 2.46; C15 -2.37 -1.81 2.20; H16 -2.65 -1.21 3.09; H17 -2.70 -0.75 1.46; Rh(s) -0.46 -1.74 0.05; Rh(s) -0.47 -4.40 0.05; Rh(s) -3.17 -4.45 0.08; Rh(s) -3.22 -1.71 0.13"}}, "notes": ["No barrier was sought between the gas and its adsorbed state."], "run_times": ["a search for a fragment's poses with the learned potential PET-MAD (97 atoms): 770 s on 16 vCPUs (AMD EPYC).", "a search for a step's saddles with the learned potential PET-MAD (97 atoms): 722 s on 16 vCPUs (AMD EPYC).", "rev-vdW-DF2 search for a saddle and its ends in our DFT code, with the learned potential PET-MAD choosing the steps (97 atoms): 2,059 s on 16 vCPUs (Intel Xeon).", "rev-vdW-DF2 relaxation of a slab in our DFT code (80 atoms): 67 s on 16 vCPUs (Intel Xeon).", "rev-vdW-DF2 single point on a slab in our DFT code, with a search for lower electronic states, 3 runs (80 to 97 atoms): 36 to 557 s each on 16 vCPUs (AMD EPYC).", "r²SCAN+rVV10 single point on a slab in our DFT code, with a search for lower electronic states, 2 runs (80 to 97 atoms): 157 to 257 s each on 16 vCPUs (AMD EPYC).", "optB88-vdW single point on a slab in our DFT code, with a search for lower electronic states, 2 runs (80 to 97 atoms): 129 to 235 s each on 16 vCPUs (Intel Xeon).", "RPBE single point on a slab in our DFT code, with a search for lower electronic states, 2 runs (80 to 97 atoms): 65 to 153 s each on 16 vCPUs (AMD EPYC, Intel Xeon).", "searches for saddles and their ends with a learned potential, and not DFT (97 atoms): 29 s on one shared H100.", "rev-vdW-DF2 force constants of an adsorbate by finite differences in our DFT code, 3 runs (97 atoms): 717 to 2,433 s each on 16 vCPUs (AMD EPYC, Intel Xeon)."]}